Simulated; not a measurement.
{"formula": "KAgFeCl5", "space_group": "C2/c", "property": "refractive index and optical absorption", "method": {"name": "r²SCAN+U+rVV10 by independent particles, moved to HSE06's gap, without excitons, local fields, phonons or spin–orbit coupling", "program": "dft", "known_error": "We have no test on magnets, and in our tests on 54 other crystals with direct gaps over 1.2 eV, it missed the refractive index measured below the gap by 3% on average."}, "notes": ["In a magnet one shift for all transitions is crude, and those within an ion's own shell, which colour many such crystals, are missing.", "The onsets share the error of HSE06's gap. In our tests on 44 magnetic insulators of 3d metals, HSE06 missed the measured gap, mostly an edge of absorption, by 0.7 eV on average, and was usually too wide.", "The remaining notes are on the crystal's structure and ground state.", "In our tests on five chlorides and bromides, the gap in r²SCAN with a U was up to 1.5 eV too narrow.", "r²SCAN+U+rVV10 can choose the wrong magnetic order, or give one to a crystal that really has none."], "structure": {"cell": {"a": 8.962, "b": 12.059, "c": 8.653, "beta": 111.29}, "sites": [["K", "4e", 0, 0.3421, 0.25], ["Ag", "4a", 0, 0, 0], ["Fe", "4e", 0, 0.6726, 0.25], ["Cl", "4e", 0, 0.0896, 0.25], ["Cl", "8f", 0.1309, 0.2222, 0.6329], ["Cl", "8f", 0.1639, 0.4338, 0.9489]], "relaxed_in": "r²SCAN+U+rVV10 (U = 2.5 eV on Fe)", "starting_structure": "a calculated one from the Alexandria database"}, "values": {"refractive_index_at_long_wavelengths": 1.9, "electronic_permittivity": 3.6, "refractive_index_at_589_nm": 1.9, "refractive_index_at_589_nm_by_polarisation": {"along c": 1.67, "perpendicular to the bc plane": 1.92, "nearly perpendicular to the ac plane": 2.11}, "birefringence_at_long_wavelengths": 0.065, "birefringence_at_589_nm": 0.44, "abbe_number": null, "onset_of_direct_absorption_at_1_per_μm_eV": 1.82, "onset_above_band_gap_eV": 0.0, "onset_of_direct_absorption_at_10_per_μm_eV": 1.86, "direct_absorption_at_589_nm_per_μm": 10, "efficiency_of_an_ideal_solar_cell_0.5_μm_thick_by_direct_absorption_percent": 25.5}, "ground_state": {"method": "r²SCAN+U+rVV10", "program": "dft", "energy_above_hull_meV_per_atom": 35, "magnetic_order": "antiferromagnetic"}, "notes_on_the_results": {"notes": ["Every transition is moved up by 0.89 eV, which makes the least direct gap 1.82 eV, as in HSE06. That is also its band gap, to within 0.02 eV.", "The transition across r²SCAN+U+rVV10's least direct gap is weak: its Kane energy 2|p|²/m is 0.10 eV, as a mean over polarisations. That is summed over the 2 transitions within about 0.03 eV of the lowest. No transition at that point up to 3.0 eV higher has a mean Kane energy of 1 eV. But absorption is strong just above that gap, so the transition across the least direct gap doesn't describe the edge.", "The polarisations' onsets lie close together: their spread, from where one reaches 1 per μm to where all do, is 0.01 eV.", "Up to 9 eV, the mean ε₂, smoothed by 0.1 eV, has 5 peaks, of which the lowest in energy and the most prominent are 1.9 at 2.3 eV, 1.4 at 3.4 eV, 1.7 at 4.6 eV and 2.8 at 7.2 eV.", "Light of 589 nm lies above the direct gap, so the index there is the real part of a complex one, which we haven't tested and which can change fast with the wavelength. The mean index doesn't rise from 656 nm to 486, where it is 2.27 and 1.65, so it has no Abbe number.", "Sunlight (AM1.5G) offers 19.3 mA/cm² above the band gap of 1.81 eV, of which a film 500 nm thick on a mirror, with no reflection at its front, absorbs 18.4. With only the radiative loss of a perfect absorber with that gap, a film's efficiency would be 25.5%."]}, "run_times": {"this_property": ["HSE06 single point with band energies (32 atoms, 8 k-points, bands at 6 k-points, spin-polarised): 64 s on 32 vCPUs (AMD EPYC).", "r²SCAN+U+rVV10 single point with independent-particle optics (32 atoms, 64 k-points, 32-point k-mesh for the optics, 333 bands, k·p interpolation between the k-points, spin-polarised): 5.1 min on 16 vCPUs (Intel Xeon).", "r²SCAN+U+rVV10 single point with independent-particle optics (32 atoms, 64 k-points, 1 k-point for the optics, 69 empty bands, spin-polarised): 3.8 min on 16 vCPUs (Intel Xeon).", "Together these used 2.9 vCPU-hours."]}}